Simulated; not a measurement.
{"formula": "Sr2Pd4Sn3Bi", "space_group": "P-4m2", "property": "orbital make-up of the electronic states", "method": {"name": "r²SCAN, with Löwdin's projections of the states", "program": "our DFT code", "known_error": "In our tests on 61 crystals, our DFT code and VASP agreed within 0.05 eV on a centre and 1 point on a share nine times in ten, but another choice of orbitals often changes a share by 10 to 60% of itself, and typically moves a centre by 0.1 eV, or by 0.3 for an early metal's d and 0.7 for a metal's p."}, "notes": ["Our DFT code projects the states on free atoms' orbitals, made orthogonal by Löwdin's method, and our own script averages over energy, so counts and shares are approximate.", "A shell's centre is the mean energy of the middle 80% of its filled states, over all its element's atoms, and its marks are the means around their 10% and 90% points. Its count includes its share of the bonds, so a formally empty shell has one too.", "Energies are from the Fermi level, and states are counted down to −12 eV, or −17 for Sn 5s, Sn 5p, Bi 6s and Bi 6p. A shell may have gaps between its marks, so its centre is a mean and needn't be a level. Weight in a distant band can pull a mark far out, and the centre too.", "Densities of states are of both spins, and are converged to about 5%, except beside narrow peaks and in dips. Those at the Fermi level are averaged over about 0.1 eV, so beside a steep edge they take in its tail.", "The rest of the states lies in shells that aren't named, such as most elements' outer s, or in no orbital, as between the atoms. Most metals' empty p shells aren't projected on, so their neighbours' counts and shares take in part of that weight.", "The empty d shell of Sr is projected on for the shares, and not for the counts.", "The d shell of Sr is wide enough to take in part of the neighbours' states, so its weight at the Fermi level can be too high.", "These states are calculated without spin–orbit coupling, which would split Bi 6p and Sn 5p."], "structure": {"cell": {"a": 4.738, "c": 10.67}, "sites": [["Sr", "2g", 0, 0.5, 0.2417], ["Pd", "1a", 0, 0, 0], ["Pd", "1b", 0.5, 0.5, 0], ["Pd", "2g", 0, 0.5, 0.6367], ["Sn", "1c", 0.5, 0.5, 0.5], ["Sn", "2g", 0, 0.5, 0.8848], ["Bi", "1d", 0, 0, 0.5]], "relaxed_in": "r²SCAN", "starting_structure": "a calculated one from the Alexandria database"}, "values": {"filled_shells": {"Pd 4d": {"electrons_per_atom": 9.4, "centre_eV": -3.2, "lower_mark_eV": -4.4, "upper_mark_eV": -1.9}, "Sn 5s": {"electrons_per_atom": 1.5, "centre_eV": -7.5, "lower_mark_eV": -8.7, "upper_mark_eV": -2.1}, "Sn 5p": {"electrons_per_atom": 2.9, "centre_eV": -2.73, "lower_mark_eV": -4.8, "upper_mark_eV": -0.4}, "Bi 6s": {"electrons_per_atom": 1.8, "centre_eV": -11.24, "lower_mark_eV": -12.1, "upper_mark_eV": -4.4}, "Bi 6p": {"electrons_per_atom": 3.5, "centre_eV": -3.16, "lower_mark_eV": -6.1, "upper_mark_eV": -0.6}}, "states_at_the_fermi_level_per_eV_per_atom": 0.48, "mean_states_per_eV_per_atom_in_ranges_from_the_fermi_level": {"−1.5 to 0 eV": 0.52, "−0.3 to 0 eV": 0.47, "0 to 0.3 eV": 0.49, "0 to 1.5 eV": 0.39}, "shares_at_the_fermi_level_percent": {"Sn 5p": 40, "Pd 4d": 22, "Sr 4d": 17, "Bi 6p": 8, "Sn 5s": 4, "Bi 6s": 1, "the rest": 7}, "states_at_the_fermi_level_per_eV_per_atom_of_its_element": {"Sr 4d": 0.41, "Pd 4d": 0.26, "Sn 5s": 0.062, "Sn 5p": 0.64, "Bi 6s": 0.07, "Bi 6p": 0.36}}, "ground_state": {"method": "r²SCAN", "program": "our DFT code", "energy_above_hull_meV_per_atom": 26, "magnetic_order": "none"}, "notes_on_the_results": {"notes": ["Within 1.5 eV of the Fermi level the density of states, per eV and atom and averaged over about 0.1 eV, is highest (0.61) at −1.25 eV. Within 1.5 eV of the Fermi level it is lowest (0.30) at +1.30 eV."]}, "run_times": {"this_property": ["Our DFT code, r²SCAN single point with density of states, 2 runs (10 atoms, 256 k-points, 1,176-point k-mesh for the density of states): 40 to 49 s each on 16 vCPUs (AMD EPYC).", "Of these, the runs added for the analysis of the shells (methods run: r²SCAN) used 13 vCPU-minutes.", "Of these, the runs added for the analysis of the Fermi level (methods run: r²SCAN) used 11 vCPU-minutes.", "A calculation may also rest on runs that weren't added for it."]}}